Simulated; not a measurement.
{"formula": "KCl", "space_group": "Fm-3m", "property": "the optical frequencies, with the atoms that move in each", "method": {"name": "lattice dynamics at Γ, starting from the crystal as relaxed in r²SCAN+D4", "program": "our DFT code", "run_in": "r²SCAN+D4", "as_run": ["Our DFT code calculated the vibrations at Γ from displacements in r²SCAN+D4, for the relaxed crystal."], "in_general": "The harmonic frequencies at the zone centre of the primitive cell are calculated in the ground state's own method and magnetic order, for a metal or an insulator. They leave out the longitudinal shift, anharmonicity and the rest of the zone, so they can't show that a crystal is stable. Against 15 or more crystals' measurements, r²SCAN's and HSE06's highest frequency was typically 2 or 3% off, more if soft. Our DFT code gives the force constants, or VASP the forces on displaced atoms, from which our own scripts take them. The scripts impose the crystal's symmetry and the acoustic sum rule, and find the modes."}, "notes": ["Our DFT code calculated the vibrations at Γ from displacements in r²SCAN+D4, for the relaxed crystal."], "values": {"lowest_optical_vibration_at_Γ_in_cm⁻¹": 149, "highest_vibration_at_Γ_without_the_longitudinal_shift_in_cm⁻¹": 149}, "structure": {"cell": {"a": 6.269}, "sites": [["K", "4a", 0, 0, 0], ["Cl", "4b", 0.5, 0.5, 0.5]], "relaxed_in": "r²SCAN+D4", "starting_structure": "a measured one from the Crystallography Open Database"}, "notes_on_the_results": {"notes": ["Optical vibrations at Γ in cm⁻¹: 149 (×3). Its kinetic energy is 52% Cl and 48% K. In a polar crystal these are the transverse frequencies.", "Each element's frequency in cm⁻¹, if one of its atoms moved in every primitive cell, all in step, with the other atoms held, as a root mean square over sites and directions: K 103 and Cl 108. The root mean square of all the frequencies at Γ, with the three acoustic ones as zero, is 105 cm⁻¹."]}, "run_times": {"this_calculation": ["Our DFT code, r²SCAN+D4 finite-difference Γ-point phonons with their ground state (2 atoms, 5×5×5 k-mesh): 9 s on 4 vCPUs (Intel Xeon)."]}}